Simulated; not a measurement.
{"formula": "CdAl4As4S", "space_group": "R3m", "property": "lattice thermal conductivity", "of": {"temperature_K": 600}, "method": {"name": "the phonons' Boltzmann equation with three-phonon, four-phonon and isotope scattering, and wave-like tunnelling between branches, on forces from r²SCAN", "program": "Our DFT code, phono3py 4.13 and FourPhonon 1.3, with our own scripts for the force constants", "known_error": "In our test of r²SCAN near 300 K on 44 crystals that are bonded in three dimensions, it lay typically 13% above single crystals' measured values and 50% above polycrystals', and one in ten was off by a factor of 2."}, "notes": ["The crystal is taken as perfectly ordered, and any mixing of its elements on one kind of site, as in a solid solution, would usually lower the conductivity, and greatly if their masses differ widely.", "The conductivity is a mean over directions, for the perfect lattice as it is at 0 K, whether or not that survives to this temperature.", "The force constants were fitted to the forces in 142 randomly displaced supercells, with Born charges found by perturbation theory in our DFT code with r²SCAN.", "The strongest bonds set the cubic forces' share, which says little of a loosely held atom.", "The carriers' medians are weighted by the heat that each mode carries, and that of the free path needn't be the product of the other two. These medians follow whichever modes still carry the heat, so more scattering can raise them.", "The carriers' speed along a direction is only its part that way, and the figures that name no direction are of the mean.", "Branches are counted from the lowest at each wavevector.", "The phonons' mesh has 867 wavevectors, and a listed mode's share of the heat is that of all its equivalent wavevectors together. The modes nearest Γ also stand for the longer waves that the mesh misses, so their shares, and those of the lowest frequencies, depend on the mesh. The four-phonon rates are sampled at random, so the lifetime and share of a mode that is scattered mostly that way can be far off.", "Tunnelling between branches is in the conductivity, and is left out of the shares of the heat and of the medians. Tunnelling isn't calculated again for any figure in grains, with one isotope or without four-phonon scattering.", "The grains' walls are taken to scatter every phonon.", "Wavevectors q are in the reciprocal axes of the conventional cell.", "The remaining notes are on the crystal's structure and ground state.", "The gap in r²SCAN is typically 20 to 30% too narrow, by our tests."], "structure": {"cell": {"a": 4.029, "c": 49.662}, "sites": [["Cd", "3a", 0, 0, 0], ["Al", "3a", 0, 0, 0.1995], ["Al", "3a", 0, 0, 0.4012], ["Al", "3a", 0, 0, 0.5988], ["Al", "3a", 0, 0, 0.8002], ["As", "3a", 0, 0, 0.1498], ["As", "3a", 0, 0, 0.549], ["As", "3a", 0, 0, 0.7505], ["As", "3a", 0, 0, 0.948], ["S", "3a", 0, 0, 0.3555]], "relaxed_in": "r²SCAN", "starting_structure": "a calculated one, made by putting other elements into a structure from the Materials Project or the Crystallography Open Database and relaxing it with the learned potential PET-OMat"}, "values": {"conductivity_W_per_m_K": 8.5, "conductivity_by_axis_W_per_m_K": {"a": 11, "b": 11, "c": 3.5}, "isotopically_pure_conductivity_W_per_m_K": 8.5, "conductivity_in_100_nm_grains_W_per_m_K": 5.3, "lattice_thermal_diffusivity_mm2_per_s": 4.9, "isochoric_heat_capacity_MJ_per_m3_K": 1.73, "heat_carriers": {"median_free_path_nm": 38, "median_speed_km_per_s": 2.5, "median_lifetime_ps": 14, "percent_of_heat_capacity_that_carries_half_the_heat": 2.3}, "heat_carriers_along_the_best_direction": {"median_speed_km_per_s": 1.9, "median_lifetime_ps": 13, "percent_of_heat_capacity_that_carries_half_the_heat": 2.0}, "heat_carriers_along_the_worst_direction": {"median_speed_km_per_s": 2.0, "median_lifetime_ps": 39, "percent_of_heat_capacity_that_carries_half_the_heat": 0.16}, "frequency_below_which_heat_is_carried_cm-1": {"50%": 76, "90%": 132}, "percent_of_heat_by_frequency_cm-1": {"0 to 20": 12, "20 to 40": 14, "40 to 60": 14, "60 to 80": 12, "80 to 100": 17, "100 to 120": 16, "120 to 140": 7, "140 to 160": 3, "160 to 180": 2, "over 180": 3}, "percent_of_heat_by_branch": {"1": 13, "2": 14, "3": 8, "4": 9, "5": 9, "6": 7, "7 to 30": 39}, "modes_that_carry_the_most_heat": [{"branch": 1, "at": "q = (1/17, 0, 0)", "equivalent_wavevectors": 6, "frequency_cm-1": 16, "speed_km_per_s": 3.0, "lifetime_ps": 260, "percent_of_heat": 5.5}, {"branch": 2, "at": "q = (1/17, 0, 0)", "equivalent_wavevectors": 6, "frequency_cm-1": 18, "speed_km_per_s": 3.1, "lifetime_ps": 210, "percent_of_heat": 4.7}, {"branch": 3, "at": "q = (1/17, 0, 0)", "equivalent_wavevectors": 6, "frequency_cm-1": 32, "speed_km_per_s": 5.0, "lifetime_ps": 58, "percent_of_heat": 3.5}, {"branch": 5, "at": "q = (0, 0, 1)", "equivalent_wavevectors": 2, "frequency_cm-1": 41, "speed_km_per_s": 5.9, "lifetime_ps": 39, "percent_of_heat": 1.6}, {"branch": 2, "at": "q = (1/17, 0, 1)", "equivalent_wavevectors": 6, "frequency_cm-1": 28, "speed_km_per_s": 2.9, "lifetime_ps": 62, "percent_of_heat": 1.4}, {"branch": 1, "at": "q = (0, 1/17, 1)", "equivalent_wavevectors": 6, "frequency_cm-1": 21, "speed_km_per_s": 2.3, "lifetime_ps": 100, "percent_of_heat": 1.3}, {"branch": 5, "at": "q = (0, 1/17, 1)", "equivalent_wavevectors": 6, "frequency_cm-1": 49, "speed_km_per_s": 4.8, "lifetime_ps": 22, "percent_of_heat": 1.2}, {"branch": 2, "at": "q = (0, 0, 1)", "equivalent_wavevectors": 2, "frequency_cm-1": 18, "speed_km_per_s": 2.5, "lifetime_ps": 150, "percent_of_heat": 1.1}], "heat_capacity_weighted_anharmonic_linewidth_percent_of_frequency": 1.4, "cubic_forces_at_classical_thermal_displacements_percent_of_harmonic": 24, "four_phonon_percent_of_heat_carrying_phonons_scattering": 24, "tunnelling_percent_of_conductivity": 2}, "ground_state": {"method": "r²SCAN", "program": "our DFT code", "energy_above_hull_meV_per_atom": 0, "magnetic_order": "none"}, "repeats": [{"of": "the phonons' Boltzmann equation", "report": ["Lattice thermal conductivity at 600 K: 8.35 W/(m K), as a mean over directions. phono3py solved the phonons' Boltzmann equation with three-phonon and isotope scattering, and FourPhonon's rates of four-phonon scattering. The force constants were fitted to the forces of VASP's r²SCAN in 142 randomly displaced supercells, with Born charges found by perturbation theory in our DFT code with r²SCAN. VASP repeated the displaced supercells, on our DFT code's structure, and its restoring forces differ by 0.3%. The whole fit was made again, to its forces alone.", "It is 10.7 in the plane of a and b, and 3.57 along c.", "The heat capacity is 1.73 MJ/(m³ K). In displacements as large as classical thermal motion's, the cubic forces are 24% of the harmonic ones. The strongest bonds set that figure, which says little of a loosely held atom. Over all the modes, most of which carry little heat, the phonons' widths are on average 1.4% of their frequencies. Four-phonon collisions make 25% of the scattering of those that carry the heat.", "Half of the heat is carried by phonons below 77 cm⁻¹, and nine tenths below 133, in a spectrum that reaches 471 and whose widest gap runs from 277 to 325. Half is carried by free paths of over 35 nm, in modes that hold 2.4% of the heat capacity. Half is carried by phonons that are faster than 2.5 km/s, and half by those that live longer than 14 ps. These medians follow whichever modes still carry the heat, so more scattering can raise them. Those figures are of the mean over directions. In the worst one, half of the heat is carried by modes that hold 0.15% of the heat capacity, and the carriers' velocities have a median component that way of 2.3 km/s, and their lifetimes a median of 49 ps. In the best, those are 2.2%, 1.9 km/s and 13 ps.", "It would be 38% higher without four-phonon scattering, the same with one isotope of each element, and 1% lower by relaxation times, which treat every collision as resisting the flow. Tunnelling between modes gives 2% of it, or 0.13 W/(m K), which is left out of the shares of the heat above. Our own correction for the longest sound waves, which phono3py's mesh samples poorly, gives 9% of it. In grains of 100 nm, whose walls scatter every phonon, it is 5.29 W/(m K), or 63% as much.", "Any Born charges are our DFT code's, and the same programs solved the Boltzmann equation for both."], "run_times": {"this_calculation": ["phono3py and FourPhonon, phonon Boltzmann transport with three-phonon scattering and randomly sampled four-phonon processes, after a fit of force constants to given forces (10 atoms, 867 three-phonon q-points): 2.8 min on 16 vCPUs (AMD EPYC)."]}}], "notes_on_the_results": {"notes": ["The conductivity would be 36% higher without four-phonon scattering, and 2% lower in the relaxation-time approximation.", "Our own correction for the longest sound waves, which phono3py's mesh samples poorly, gives 9% of the conductivity.", "A separate calculation of its harmonic spectrum, by frozen waves, found no imaginary mode at its own wavevectors."]}, "run_times": {"this_property": ["Our DFT code, r²SCAN single point, 114 runs: from 13 s (30 atoms, 8 k-points) to 33 s (50 atoms, 4 k-points) on 4 vCPUs (AMD EPYC), summing to 39 min.", "Our DFT code, r²SCAN single point, 32 runs: from 9 s (40 atoms, 8 k-points) to 35 s (50 atoms, 24 k-points) on 16 vCPUs (AMD EPYC), summing to 6.9 min.", "Our DFT code, r²SCAN DFPT permittivity and Born charges with their ground state (10 atoms, 100 k-points, 100-point k-mesh for the density and further k-points of its own for the field's response): 42 s on 16 vCPUs (AMD EPYC).", "phono3py and FourPhonon, phonon Boltzmann transport with three-phonon scattering and randomly sampled four-phonon processes, after a fit of force constants to given forces (10 atoms, 867 three-phonon q-points): 3.7 min on 16 vCPUs (AMD EPYC)."]}}